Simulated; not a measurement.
{"formula": "NiPtZn3", "space_group": "C2/c", "property": "optical response and colour of a metal", "method": {"name": "r²SCAN", "program": "dft", "known_error": "In our tests on 21 metals, its reflectance near 633 nm missed the measured one by 4 percentage points in the median, but by 19 to 28 in copper, TiN and AuAl₂, and in an earlier test by 38 in VN."}, "notes": ["The spectrum is that of independent particles, without local fields or spin–orbit coupling. The free electrons' damping isn't calculated, but taken as 0.1 eV. The transitions between bands are smeared by 0.1 eV, and their lifetimes, which would smooth peaks and dips, are left out.", "A reflectance is a flat surface's at normal incidence, and the colour is that of its mirror reflection in daylight. They and ε are means over polarisations. The film is free-standing and has that mean ε, and the sunlight is AM1.5G. The sphere is far smaller than the wavelength, and a value for a range is a mean over photon energy.", "The lowest plasmon is taken as the first energy at which ε₁ rises through zero with an ε₂ under 2, or under 5 if that zero is sharp. The strongest peak of energy loss can lie far higher. Over 8 eV ε₁ often grazes zero, so the plasmon can be many eV wide, and another zero could have counted. Its energy hasn't been tested against measurement."], "structure": {"cell": {"a": 4.447, "b": 13.692, "c": 4.453, "beta": 104.46}, "sites": [["Ni", "4e", 0, 0.1468, 0.25], ["Pt", "4e", 0, 0.3502, 0.25], ["Zn", "4e", 0, 0.553, 0.25], ["Zn", "4e", 0, 0.7506, 0.25], ["Zn", "4e", 0, 0.9501, 0.25]], "relaxed_in": "r²SCAN", "starting_structure": "a calculated one from the Alexandria database"}, "values": {"unscreened_plasma_energy_of_free_electrons_eV": 6.32, "least_unscreened_plasma_energy_over_polarisations_eV": 5.51, "polarisation_of_plasmon_and_onset": "in the direction in which the crystal conducts best", "lowest_plasmon_eV": 14.86, "interband_onset_eV": null, "reflectance_percent": {"450 nm": 55, "550 nm": 59, "633 nm": 59, "650 nm": 60}, "permittivity_at_633_nm": {"ε1": -5.1, "ε2": 17}, "interband_ε2": {"0.5 eV": 67, "0.75 eV": 35, "1 eV": 24, "1.25 eV": 19, "1.5 eV": 18, "2 eV": 16, "3 eV": 10, "5 eV": 7.1}, "plasmonic_quality_−ε1/ε2_at_633_nm": 0.3, "colour_CIELAB": {"L*": 81, "a*": -1, "b*": 3, "C*": 3}, "sunlight_absorbed_by_an_opaque_piece_percent": 34, "daylight_through_a_10_nm_film_percent": 26, "width_of_hyperbolic_range_eV": 0.0, "absorption_of_a_small_sphere_in_water_um2_per_um3": {"400 to 700 nm": 19, "700 to 1350 nm": 5.2}, "mean_interband_ε2_from_800_to_2500_nm": 29}, "ground_state": {"method": "r²SCAN", "program": "dft", "energy_above_hull_meV_per_atom": 34, "magnetic_order": "none"}, "notes_on_the_results": {"notes": ["The free electrons' plasma energy is 6.32 eV (7.4 at 36° from c, 5.9 along b and 5.5 at 51° from a). The plasmon is given for light polarised in the direction in which the crystal conducts best. With the transitions between bands, the lowest plasmon lies at 14.86 eV, where that polarisation's ε₁ rises through zero and ε₂, with the free electrons' part, is 1.5.", "For light polarised in the direction in which the crystal conducts best, the ε₂ of the transitions between bands is already over 1 at 0.3 eV, the lowest energy that is looked at, so no onset is given. A clear window, in which it stays under 1 just above the plasmon, is looked for only where the plasmon lies under 5 eV.", "At 633 nm, by axis, ε is −13 + 14i at 37° from a, −3.9 + 20i along b and 1.6 + 17i at 51° from c. Depending on the polarisation, the reflectance runs from 49 to 71%, a contrast of 21 points by the unrounded values.", "The absorption of a small sphere of it in water has no strong, clear peak between 0.5 and 5 eV, but rises to 65 μm² per μm³ by 5 eV. The sphere's plasmon needs ε₁ near −3.5 and a small ε₂.", "From 3.48 eV to 4.17 eV, ε₁ is negative for one polarisation and positive for another, and that is the widest of several such stretches. But to count as hyperbolic it has to be larger in size than ε₂ in both, and no such range is 0.05 eV wide. Within that stretch it comes nearest at 4.00 eV, where ε is −2.8 + 8.3i along b and 1.7 + 9.7i at 47° from c."]}, "run_times": {"this_property": ["r²SCAN single point with independent-particle optics (10 atoms, 450 k-points, 136 bands, k·p interpolation between the k-points): 3.0 min on 4 vCPUs (AMD EPYC)."]}}